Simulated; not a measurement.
{"formula": "Zr3CuO", "space_group": "Cmcm", "property": "dilute substitutional solute", "of": {"solute": "Ag"}, "method": {"name": "r²SCAN supercell, relaxed in a fixed cell and corrected for its strain", "program": "our DFT code", "known_error": "In pure non-magnetic metals, plain r²SCAN missed 22 measured heats of solution by 0.13 eV on average and up to 0.5, 32 changes of volume by 0.6 Å³ and up to 3.8, with transition metals' the worst, and 18 bindings with a vacancy by 0.07 eV and up to 0.2, and all three heats at saturation were 0.3 to 0.7 eV too high; no compound was checked."}, "notes": ["One atom of Ag took the place of one of Cu or Zr or O in a supercell of 60 atoms that repeats every 10.1 Å, and the atoms were relaxed in the fixed cell. Each of four unlike sites was calculated.", "An element's sites are numbered in the order in which the structure lists them.", "The remaining notes are on the crystal's structure and ground state.", "r²SCAN binds monovalent Cu in oxides too weakly against divalent Cu and the metal, by about 0.1 eV for each Cu atom in our test against measurement. So it makes Cu₂O unstable against CuO and Cu, though the real one is stable."], "caution": "Some of these results are doubtful; see the notes after them.", "structure": {"cell": {"a": 3.366, "b": 11.081, "c": 8.811}, "sites": [["Zr", "4c", 0, 0.059, 0.25], ["Zr", "8f", 0, 0.3686, 0.054], ["Cu", "4c", 0, 0.751, 0.25], ["O", "4a", 0, 0, 0]], "relaxed_in": "r²SCAN", "starting_structure": "a calculated one from the Alexandria database"}, "values": {"replaces": "Cu", "heat_of_solution_from_its_element_eV": 0.24, "chemical_potential_of_the_replaced_atom_for_that_heat_from_its_element_eV": -0.34, "heat_of_solution_at_saturation_eV": 0.36, "change_of_volume_Å3_per_solute_atom": 5.9}, "ground_state": {"method": "r²SCAN", "program": "our DFT code", "energy_above_hull_meV_per_atom": 8, "magnetic_order": "none"}, "repeats": [{"of": "a solute", "report": ["Ag as a solute, by VASP in r²SCAN, with the atoms where our DFT code left them, and our DFT code's values in brackets: its heat of solution is 0.23 eV (0.24), its heat at saturation is 0.35 eV (0.36) and it changes the volume by 5.7 Å³ (5.9).", "Only the sites that gave those values were repeated. The repeat keeps the first calculation's atoms and supercell, so it doesn't show whether a lower form was missed, or test the supercell's size. It takes the first calculation's corrections for finer k-points and for the cell's swelling, its bulk modulus, and its chemical potentials as counted from the elements."], "run_times": {"this_calculation": ["Our DFT code, r²SCAN single point (10 atoms, 96 k-points): 7 s on 4 vCPUs (Intel Xeon 6975P-C)."]}}], "notes_on_the_results": {"notes": ["Its heat of solution on Cu is 0.24 eV, counted from fcc Ag (space group Fm-3m). That is for the growth of the host that favours the solute most, with a chemical potential, counted from the element at 0 K, of −0.34 eV for Cu, in equilibrium with solid Zr₂O from OQMD, solid Zr₄Cu₂O (structure by analogy) and solid Zr₃O from the Materials Project. The heat would be 1.27 eV on Zr2, 1.45 eV on Zr1 and 3.22 eV on O, in the growth that favours each. So those differences needn't be site preferences. The Ag prefers the site of Cu to that of Zr2 by 1.05 eV where the host is grown poorest in Cu or O, and the site of Cu to that of Zr2 by 1.01 eV where it is poorest in Zr. At saturation the heat on Cu is 0.36 eV, with chemical potentials, counted from the elements at 0 K, of −0.10 eV for Ag and −0.32 eV for Cu, in equilibrium with solid Zr₂O from OQMD, solid Zr₄Cu₂O (structure by analogy) and solid ZrAg from the Materials Project. That heat depends on how stable solid Zr₂O and solid Zr₄Cu₂O really are, for which only a predicted structure was used. The higher the heat at saturation, the less dissolves.", "With the Ag on Cu, relaxing moves the nearest atoms: 8 Zr by 0.07 Å outwards on average. The Ag stays on the site, and as nearest neighbours has 8 Zr at 2.80 to 3.03 Å and 2 Cu at 3.33 Å. By the cell's stress and the host's bulk modulus, each atom of Ag would swell the crystal by 5.9 Å³, or 36% of a mean atom's volume. For the fixed cell's strain, 0.01 eV has been taken off its energy there. The Ag has next to no moment.", "On Zr2 the Ag would change the volume by −1.4 Å³, and has 3 Cu at 2.61 to 2.84 Å, 2 O at 2.80 Å and 2 Zr at 2.91 Å. On Zr1 it would change the volume by −0.7 Å³, and has 2 Cu at 2.59 Å and 2 O at 2.60 Å. On O it would change the volume by +21.5 Å³, ends 0.89 Å off the site, and has 6 Zr at 2.49 to 2.96 Å and 1 Cu at 2.95 Å.", "No site between the atoms was calculated. Each cell was relaxed again after the Ag had been pushed 0.3 Å off its place, so that no symmetry could hold it. That lowered the cell's energy by 0.08 eV for the lone Ag on O, and the results above are for that form. A lower form may still have been missed. Zero-point motion and the entropy of vibrations are left out."]}, "run_times": {"this_property": ["Our DFT code, r²SCAN single point (10 atoms, 864 k-points): 52 s on 4 vCPUs (Intel Xeon Platinum 8259CL).", "Our DFT code, r²SCAN single point, 12 runs: from 13 s (10 atoms, 864 k-points) to 6.8 min (60 atoms, 144 k-points) on 16 vCPUs, summing to 23 min.", "Our DFT code, r²SCAN relaxation in a fixed cell, 13 runs (60 atoms, 16 k-points): from 33 s (5 steps) to 5.0 min (11 steps) on 16 vCPUs, summing to 19 min.", "Its runs, timed or not, include those on the perfect crystal, but not any shared ones behind its elements' energies and its competing phases."]}}